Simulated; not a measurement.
{"formula": "NaTlGeCl4", "space_group": "P2_1/m", "property": "orbital make-up of the electronic states", "method": {"name": "r²SCAN+rVV10, with Löwdin's projections of the states", "program": "our DFT code", "known_error": "In our tests on 61 crystals, our DFT code and VASP agreed within 0.05 eV on a centre and 1 point on a share nine times in ten, but another choice of orbitals often changes a share by 10 to 60% of itself, and typically moves a centre by 0.1 eV, or by 0.3 for an early metal's d and 0.7 for a metal's p."}, "notes": ["Our DFT code projects the states on free atoms' orbitals, made orthogonal by Löwdin's method, and our own script averages over energy, so counts and shares are approximate.", "A shell's centre is the mean energy of the middle 80% of its filled states, over all its element's atoms, and its marks are the means around their 10% and 90% points. Its count includes its share of the bonds, so a formally empty shell has one too.", "Energies are from the valence-band top, and states are counted down to −17 eV. A shell may have gaps between its marks, so its centre is a mean and needn't be a level. Weight in a distant band can pull a mark far out, and the centre too.", "The shares of the highest filled and the lowest empty state are means over any states that are degenerate with them. Those within 0.3 eV can differ, since a flatter band nearby can outweigh that state.", "The rest of the states lies in shells that aren't named, such as most elements' outer s, or in no orbital, as between the atoms. Most metals' empty p shells aren't projected on, so their neighbours' counts and shares take in part of that weight.", "These states are calculated without spin–orbit coupling, which would split Tl 6p.", "The remaining notes are on the crystal's structure and ground state.", "Without spin–orbit coupling, the gap in r²SCAN+rVV10 of a halide of Tl or Pb is typically about 10% too narrow.", "With spin–orbit coupling a gap in r²SCAN+rVV10 is usually too narrow, so it needn't be nearer the real one than the gap without."], "caution": "The crystal's structure or ground state is in some doubt; see the notes after the results.", "values": {"filled_shells": {"Tl 6s": {"electrons_per_atom": 1.9, "centre_eV": -3.31, "lower_mark_eV": -4.5, "upper_mark_eV": -0.6}, "Tl 6p": {"electrons_per_atom": 0.8, "centre_eV": null, "lower_mark_eV": null, "upper_mark_eV": -0.6}, "Ge 4s": {"electrons_per_atom": 1.8, "centre_eV": -5.26, "lower_mark_eV": -10.6, "upper_mark_eV": -0.1}, "Ge 4p": {"electrons_per_atom": 1.7, "centre_eV": null, "lower_mark_eV": null, "upper_mark_eV": -0.5}, "Cl 3p": {"electrons_per_atom": 5.5, "centre_eV": -2.06, "lower_mark_eV": -4.1, "upper_mark_eV": -0.7}}, "shares_within_0.3_eV_of_the_valence_band_top_percent": {"Cl 3p": 61, "Ge 4s": 22, "Ge 4p": 10, "Tl 6s": 3, "Tl 6p": 2, "the rest": 2}, "shares_within_0.3_eV_of_the_conduction_band_bottom_percent": {"Tl 6p": 38, "Ge 4p": 38, "Cl 3p": 14, "Ge 4s": 1, "the rest": 9}, "shares_of_the_highest_filled_state_percent": {"Cl 3p": 64, "Ge 4s": 22, "Ge 4p": 10, "Tl 6s": 2, "Tl 6p": 1, "the rest": 1}, "shares_of_the_lowest_empty_state_percent": {"Tl 6p": 42, "Ge 4p": 38, "Cl 3p": 10, "Ge 4s": 1, "the rest": 10}}, "structure": {"cell": {"a": 8.577, "b": 6.571, "c": 8.977, "beta": 128.65}, "sites": [["Na", "2e", 0.1115, 0.25, 0.4497], ["Tl", "2e", 0.7456, 0.25, 0.8825], ["Ge", "2e", 0.5594, 0.25, 0.2098], ["Cl", "2e", 0.1567, 0.25, 0.177], ["Cl", "2e", 0.7416, 0.25, 0.5386], ["Cl", "4f", 0.232, 0.4971, 0.7712]], "relaxed_in": "r²SCAN+rVV10", "starting_structure": "a calculated one from the Alexandria database"}, "ground_state": {"method": "r²SCAN+rVV10", "program": "our DFT code", "energy_above_hull_meV_per_atom": 102, "magnetic_order": "none"}, "notes_on_the_results": {"notes": ["Part of Tl 6p lies far down, among the s bands, which pull its lower mark down to −14.2 eV, and can pull its centre too, which comes out at −4.01 eV, so neither is given as a value.", "Part of Ge 4p lies far down, among the s bands, which pull its lower mark down to −14.7 eV, and can pull its centre too, which comes out at −4.37 eV, so neither is given as a value.", "The remaining notes are on the crystal's structure and ground state.", "The crystal's relaxation moved far from the starting structure.", "Started from a learned potential's guess instead, DFT relaxes the crystal into another form, with space group P2_1/m and 26.36 Å³ per atom, which is 33 meV per atom lower, and which the energy above the hull doesn't count."]}, "run_times": {"this_property": ["Our DFT code, r²SCAN+rVV10 single point with density of states (14 atoms, 4×4×4 k-mesh, 504-point k-mesh for the density of states): 66 s on 16 vCPUs (Intel Xeon)."]}}